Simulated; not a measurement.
{"formula": "SrRhZnGe2", "space_group": "I-4m2", "property": "orbital make-up of the electronic states", "method": {"name": "r²SCAN, with Löwdin's projections of the states", "program": "our DFT code", "known_error": "In our tests on 61 crystals, our DFT code and VASP agreed within 0.05 eV on a centre and 1 point on a share nine times in ten, but another choice of orbitals often changes a share by 10 to 60% of itself, and typically moves a centre by 0.1 eV, or by 0.3 for an early metal's d and 0.7 for a metal's p."}, "notes": ["Our DFT code projects the states on free atoms' orbitals, made orthogonal by Löwdin's method, and our own script averages over energy, so counts and shares are approximate.", "A shell's centre is the mean energy of the middle 80% of its filled states, over all its element's atoms, and its marks are the means around their 10% and 90% points. Its count includes its share of the bonds, so a formally empty shell has one too.", "In our tests against measurement (in arXiv:1505.05245 and arXiv:2007.11150), r²SCAN put the d states of Zn and Cd 1.6 to 3.2 eV too high.", "Energies are from the Fermi level, and states are counted down to −12 eV, or −17 for Zn 3d, Ge 4s and Ge 4p. A shell may have gaps between its marks, so its centre is a mean and needn't be a level. Weight in a distant band can pull a mark far out, and the centre too.", "Densities of states are of both spins, and are converged to about 5%, except beside narrow peaks and in dips. Those at the Fermi level are averaged over about 0.1 eV, so beside a steep edge they take in its tail.", "The rest of the states lies in shells that aren't named, such as most elements' outer s, or in no orbital, as between the atoms. Most metals' empty p shells aren't projected on, so their neighbours' counts and shares take in part of that weight.", "The empty d shell of Sr is projected on for the shares, and not for the counts.", "The d shell of Sr is wide enough to take in part of the neighbours' states, so its weight at the Fermi level can be too high."], "values": {"filled_shells": {"Rh 4d": {"electrons_per_atom": 8.5, "centre_eV": -2.39, "lower_mark_eV": -4.1, "upper_mark_eV": -0.7}, "Zn 3d": {"electrons_per_atom": 9.9, "centre_eV": -7.66, "lower_mark_eV": -8.0, "upper_mark_eV": -7.3}, "Ge 4s": {"electrons_per_atom": 1.6, "centre_eV": -8.91, "lower_mark_eV": -10.4, "upper_mark_eV": -3.6}, "Ge 4p": {"electrons_per_atom": 3.4, "centre_eV": -3.02, "lower_mark_eV": -6.2, "upper_mark_eV": -0.6}}, "states_at_the_fermi_level_per_eV_per_atom": 0.51, "mean_states_per_eV_per_atom_in_ranges_from_the_fermi_level": {"−1.5 to 0 eV": 0.63, "−0.3 to 0 eV": 0.53, "0 to 0.3 eV": 0.52, "0 to 1.5 eV": 0.31}, "shares_at_the_fermi_level_percent": {"Rh 4d": 36, "Ge 4p": 35, "Sr 4d": 17, "Ge 4s": 4, "Zn 3d": 1, "the rest": 8}, "states_at_the_fermi_level_per_eV_per_atom_of_its_element": {"Sr 4d": 0.43, "Rh 4d": 0.93, "Zn 3d": 0.023, "Ge 4s": 0.05, "Ge 4p": 0.44}}, "structure": {"cell": {"a": 4.237, "c": 10.804}, "sites": [["Sr", "2a", 0, 0, 0], ["Rh", "2c", 0, 0.5, 0.25], ["Zn", "2d", 0, 0.5, 0.75], ["Ge", "4e", 0, 0, 0.3748]], "relaxed_in": "r²SCAN", "starting_structure": "a calculated one from the Alexandria database"}, "ground_state": {"method": "r²SCAN", "program": "our DFT code", "energy_above_hull_meV_per_atom": 87, "magnetic_order": "none"}, "notes_on_the_results": {"notes": ["Within 1.5 eV of the Fermi level the density of states, per eV and atom and averaged over about 0.1 eV, is highest (0.76) at −1.25 eV. It stays above half of that from −1.53 to +0.38 eV, which reaches beyond those 1.5 eV. Within 1.5 eV of the Fermi level it is lowest (0.19) at the upper end of that range."]}, "run_times": {"this_property": ["Our DFT code, r²SCAN single point with density of states, 2 runs (5 atoms, 9×9×9 k-mesh, 17×17×17 k-mesh for the density of states): 45 to 46 s each on 4 vCPUs (AMD EPYC).", "Of these, the runs added for the analysis of the shells (methods run: r²SCAN) used 3.0 vCPU-minutes.", "Of these, the runs added for the analysis of the Fermi level (methods run: r²SCAN) used 3.1 vCPU-minutes.", "A calculation may also rest on runs that weren't added for it."]}}